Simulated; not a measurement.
{"formula": "Cs3Nb2S11", "space_group": "P2_1/c", "property": "spin–orbit splittings at the band edges", "method": {"name": "r²SCAN with spin–orbit coupling", "program": "dft", "known_error": "In our tests on 11 semiconductors with no atom heavier than tellurium, r²SCAN's split-off energies were typically 5% under the measured ones (in Carrier and Wei, arXiv:cond-mat/0403409), while its gaps are usually too narrow, and its spin splittings have had only one test against measurement (Sakano et al., arXiv:1205.3005)."}, "notes": ["The bands, and so the gap, were made self-consistent with spin–orbit coupling, with no atom moved.", "The crystal has an inversion, which with time reversal keeps every level twofold, so no band's spins are split.", "Coordinates of k are in the reciprocal axes of the conventional cell.", "The remaining notes are on the crystal's structure and ground state.", "The gap in r²SCAN+rVV10 is typically 20 to 30% too narrow, by our tests."], "values": {"r²SCAN_gap_without_the_coupling_eV": 1.73, "r²SCAN_gap_with_the_coupling_eV": 1.73, "valence_top_at": "Γ", "conduction_bottom_at": "near k = (0.33, 0.08, −0.5)", "valence_spin_splitting_meV": 0, "valence_spin_splitting_coefficient_α_eV_Å": 0, "conduction_spin_splitting_meV": 0, "conduction_spin_splitting_coefficient_α_eV_Å": 0}, "structure": {"cell": {"a": 12.045, "b": 8.146, "c": 19.541, "beta": 103.75}, "sites": [["Cs", "4e", 0.0088, 0.1797, 0.3383], ["Cs", "4e", 0.2283, 0.1836, 0.1204], ["Cs", "4e", 0.4587, 0.1507, 0.3563], ["Nb", "4e", 0.1965, 0.7266, 0.9963], ["Nb", "4e", 0.289, 0.6369, 0.3422], ["S", "4e", 0.0018, 0.123, 0.5143], ["S", "4e", 0.0824, 0.5207, 0.4565], ["S", "4e", 0.1082, 0.7262, 0.8432], ["S", "4e", 0.2062, 0.6116, 0.7827], ["S", "4e", 0.2284, 0.0729, 0.7702], ["S", "4e", 0.2549, 0.0518, 0.4719], ["S", "4e", 0.2541, 0.745, 0.6122], ["S", "4e", 0.2535, 0.5027, 0.454], ["S", "4e", 0.3693, 0.634, 0.9624], ["S", "4e", 0.4742, 0.7101, 0.3187], ["S", "4e", 0.4837, 0.5673, 0.4081]], "relaxed_in": "r²SCAN+rVV10", "starting_structure": "a measured one from the Crystallography Open Database"}, "ground_state": {"method": "r²SCAN+rVV10", "program": "dft", "energy_above_hull_meV_per_atom": 0, "magnetic_order": "none"}, "notes_on_the_results": {"notes": ["Without the coupling, neither edge is a threefold level that lies clear of the other bands, so no split-off energy is given."]}, "run_times": {"this_property": ["r²SCAN single point, 2 runs (64 atoms): 16 s (9 k-points) and 27 s (24 k-points) on 16 vCPUs (Intel Xeon).", "r²SCAN single point with band energies, 2 runs (64 atoms, 9 k-points): 45 s (bands at 17 k-points) and 65 s (bands at 33 k-points) on 16 vCPUs (Intel Xeon).", "r²SCAN+SOC single point with band energies (64 atoms, 9 k-points, with a search for the band edges over many further k-points): 4.8 min on 16 vCPUs (Intel Xeon).", "Together these used 1.9 vCPU-hours."]}}